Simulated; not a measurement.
{"formula": "C26H34Cl2N6O4", "space_group": "P-1", "property": "electric field gradients and quadrupole couplings", "method": {"name": "r²SCAN+rVV10", "program": "dft", "known_error": "In our tests on 74 crystals, 83 quadrupole couplings of various elements lay typically 10% from the measured ones, and within 25% four times in five, though small ones can be far off."}, "notes": ["The gradients are for atoms at rest. Vzz is the tensor's principal value of largest size. A coupling is the size of eQVzz/h, for the isotope's tabulated quadrupole moment Q (Stone, IAEA, INDC(NDS)-0833, 2021). A site's number counts its element's sites in the structure's order.", "Our tests had no ²H, and no ¹⁴N in a molecule. Where water or a CH₃, NH₃ or NH₄ group turns, a measured coupling is an average, and can be far smaller.", "The remaining notes are on the crystal's structure and ground state.", "In a crystal of molecules, the gap in r²SCAN+rVV10 was typically 35 to 45% narrower than by G₀W₀ in our tests."], "caution": "Some of these results are doubtful; see the notes after them.", "structure": {"cell": {"a": 7.461, "b": 9.657, "c": 10.201, "alpha": 69.79, "beta": 71.89, "gamma": 82.55}, "sites": [["C", "2i", 0.0236, 0.0336, 0.2283], ["C", "2i", 0.0308, 0.8839, 0.2679], ["C", "2i", 0.1261, 0.2764, 0.0435], ["C", "2i", 0.133, 0.1213, 0.0887], ["C", "2i", 0.1452, 0.8107, 0.1697], ["C", "2i", 0.1516, 0.6564, 0.2057], ["C", "2i", 0.2384, 0.3545, 0.9091], ["C", "2i", 0.2535, 0.0524, 0.9903], ["C", "2i", 0.2563, 0.8937, 0.0298], ["C", "2i", 0.2613, 0.593, 0.1046], ["C", "2i", 0.3589, 0.2763, 0.8219], ["C", "2i", 0.3638, 0.6853, 0.9685], ["C", "2i", 0.4544, 0.0047, 0.5758], ["H", "2i", 0.0509, 0.1834, 0.6258], ["H", "2i", 0.0644, 0.9095, 0.6984], ["H", "2i", 0.0317, 0.3315, 0.1161], ["H", "2i", 0.075, 0.2665, 0.3608], ["H", "2i", 0.0681, 0.5893, 0.3117], ["H", "2i", 0.2555, 0.3047, 0.3839], ["H", "2i", 0.2356, 0.474, 0.8684], ["H", "2i", 0.2679, 0.4744, 0.1294], ["H", "2i", 0.2977, 0.4751, 0.5019], ["H", "2i", 0.3163, 0.0692, 0.3425], ["H", "2i", 0.3227, 0.8834, 0.4283], ["H", "2i", 0.3544, 0.0979, 0.5738], ["H", "2i", 0.381, 0.9038, 0.6492], ["H", "2i", 0.4531, 0.335, 0.7168], ["H", "2i", 0.4506, 0.6384, 0.8859], ["H", "2i", 0.4776, 0.3822, 0.4509], ["H", "2i", 0.4756, 0.9549, 0.2615], ["O", "2i", 0.2103, 0.2454, 0.3397], ["O", "2i", 0.3402, 0.3864, 0.4746], ["N", "2i", 0.3661, 0.1307, 0.86], ["N", "2i", 0.3636, 0.8307, 0.9313], ["N", "2i", 0.402, 0.9749, 0.3603], ["Cl", "2i", 0.2231, 0.6658, 0.5845]], "relaxed_in": "r²SCAN+rVV10", "starting_structure": "a measured one from the Crystallography Open Database"}, "values": {"sites": {"C1": {"Vzz_1e21_V_per_m2": 2.75, "asymmetry": 0.4}, "C2": {"Vzz_1e21_V_per_m2": 2.97, "asymmetry": 0.35}, "C3": {"Vzz_1e21_V_per_m2": 3.66, "asymmetry": 0.19}, "C4": {"Vzz_1e21_V_per_m2": 2.86, "asymmetry": 0.09}, "C5": {"Vzz_1e21_V_per_m2": 2.88, "asymmetry": 0.11}, "C6": {"Vzz_1e21_V_per_m2": 3.69, "asymmetry": 0.19}, "C7": {"Vzz_1e21_V_per_m2": 2.98, "asymmetry": 0.12}, "C8": {"Vzz_1e21_V_per_m2": 2.35, "asymmetry": 0.81}, "C9": {"Vzz_1e21_V_per_m2": 2.4, "asymmetry": 0.62}, "C10": {"Vzz_1e21_V_per_m2": 3.07, "asymmetry": 0.1}, "C11": {"Vzz_1e21_V_per_m2": 3.25, "asymmetry": 0.53}, "C12": {"Vzz_1e21_V_per_m2": 3.18, "asymmetry": 0.45}, "C13": {"Vzz_1e21_V_per_m2": 3.34, "asymmetry": 0.35}, "H1": {"Vzz_1e21_V_per_m2": 2.83, "asymmetry": 0.07, "isotope": "2H", "quadrupole_coupling_size_MHz": 0.196, "highest_NQR_line_MHz": 0.15}, "H2": {"Vzz_1e21_V_per_m2": 2.83, "asymmetry": 0.07, "isotope": "2H", "quadrupole_coupling_size_MHz": 0.196, "highest_NQR_line_MHz": 0.15}, "H3": {"Vzz_1e21_V_per_m2": 2.8, "asymmetry": 0.05, "isotope": "2H", "quadrupole_coupling_size_MHz": 0.194, "highest_NQR_line_MHz": 0.148}, "H4": {"Vzz_1e21_V_per_m2": 3.79, "asymmetry": 0.12, "isotope": "2H", "quadrupole_coupling_size_MHz": 0.262, "highest_NQR_line_MHz": 0.204}, "H5": {"Vzz_1e21_V_per_m2": 2.83, "asymmetry": 0.05, "isotope": "2H", "quadrupole_coupling_size_MHz": 0.196, "highest_NQR_line_MHz": 0.149}, "H6": {"Vzz_1e21_V_per_m2": 3.23, "asymmetry": 0.15, "isotope": "2H", "quadrupole_coupling_size_MHz": 0.223, "highest_NQR_line_MHz": 0.176}, "H7": {"Vzz_1e21_V_per_m2": 2.87, "asymmetry": 0.06, "isotope": "2H", "quadrupole_coupling_size_MHz": 0.198, "highest_NQR_line_MHz": 0.151}, "H8": {"Vzz_1e21_V_per_m2": 2.81, "asymmetry": 0.05, "isotope": "2H", "quadrupole_coupling_size_MHz": 0.194, "highest_NQR_line_MHz": 0.148}, "H9": {"Vzz_1e21_V_per_m2": 3.74, "asymmetry": 0.13, "isotope": "2H", "quadrupole_coupling_size_MHz": 0.259, "highest_NQR_line_MHz": 0.203}, "H10": {"Vzz_1e21_V_per_m2": 2.48, "asymmetry": 0.06, "isotope": "2H", "quadrupole_coupling_size_MHz": 0.171, "highest_NQR_line_MHz": 0.131}, "H11": {"Vzz_1e21_V_per_m2": 2.75, "asymmetry": 0.03, "isotope": "2H", "quadrupole_coupling_size_MHz": 0.19, "highest_NQR_line_MHz": 0.144}, "H12": {"Vzz_1e21_V_per_m2": 2.66, "asymmetry": 0.07, "isotope": "2H", "quadrupole_coupling_size_MHz": 0.184, "highest_NQR_line_MHz": 0.141}, "H13": {"Vzz_1e21_V_per_m2": 2.66, "asymmetry": 0.06, "isotope": "2H", "quadrupole_coupling_size_MHz": 0.184, "highest_NQR_line_MHz": 0.141}, "H14": {"Vzz_1e21_V_per_m2": 2.8, "asymmetry": 0.08, "isotope": "2H", "quadrupole_coupling_size_MHz": 0.193, "highest_NQR_line_MHz": 0.149}, "H15": {"Vzz_1e21_V_per_m2": 2.78, "asymmetry": 0.06, "isotope": "2H", "quadrupole_coupling_size_MHz": 0.192, "highest_NQR_line_MHz": 0.147}, "H16": {"Vzz_1e21_V_per_m2": 3.69, "asymmetry": 0.14, "isotope": "2H", "quadrupole_coupling_size_MHz": 0.255, "highest_NQR_line_MHz": 0.2}, "H17": {"Vzz_1e21_V_per_m2": 1.99, "asymmetry": 0.07, "isotope": "2H", "quadrupole_coupling_size_MHz": 0.138, "highest_NQR_line_MHz": 0.106}, "O1": {"Vzz_1e21_V_per_m2": -13.6, "asymmetry": 0.79, "isotope": "17O", "quadrupole_coupling_size_MHz": 8.42, "highest_NQR_line_MHz": 2.31}, "O2": {"Vzz_1e21_V_per_m2": -14.6, "asymmetry": 0.77, "isotope": "17O", "quadrupole_coupling_size_MHz": 9.04, "highest_NQR_line_MHz": 2.49}, "N1": {"Vzz_1e21_V_per_m2": -8.65, "asymmetry": 0.2, "isotope": "14N", "quadrupole_coupling_size_MHz": 4.27, "highest_NQR_line_MHz": 3.41}, "N2": {"Vzz_1e21_V_per_m2": -9.76, "asymmetry": 0.27, "isotope": "14N", "quadrupole_coupling_size_MHz": 4.83, "highest_NQR_line_MHz": 3.94}, "N3": {"Vzz_1e21_V_per_m2": 3.03, "asymmetry": 0.51, "isotope": "14N", "quadrupole_coupling_size_MHz": 1.5, "highest_NQR_line_MHz": 1.31}, "Cl": {"Vzz_1e21_V_per_m2": 2.64, "asymmetry": 0.95, "Vzz_axis": "at 26° to the line to its nearest atom, an H", "isotope": "35Cl", "quadrupole_coupling_size_MHz": 5.23, "highest_NQR_line_MHz": 2.98}}}, "ground_state": {"method": "r²SCAN+rVV10", "program": "dft", "energy_above_hull_meV_per_atom": 140, "magnetic_order": "none"}, "notes_on_the_results": {"notes": ["By Löwdin's projections, Cl's p orbital along the axis of Vzz holds 1.84 electrons, and the two across it 1.91 each on average. These counts move charge from anions to cations, so they compare only between sites with like neighbours, and to about 0.03 electron. In our tests an imbalance of under 0.2 electron followed the gradient poorly.", "Where the asymmetry is near 1, Vzz's sign and axis say little.", "The remaining notes are on the crystal's structure and ground state.", "Its volume ends 8% smaller than in the measured structure from which it began. The calculation leaves out thermal and zero-point expansion."]}, "run_times": {"this_property": ["r²SCAN+rVV10 single point with electric field gradients (72 atoms, 72 k-points): 23 s on 16 vCPUs (AMD EPYC).", "r²SCAN+rVV10 single point (72 atoms, 72 k-points): 51 s on 16 vCPUs (AMD EPYC).", "Together these used 20 vCPU-minutes."]}}